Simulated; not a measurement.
{"formula": "Mg2Sn2As3P", "space_group": "C2", "property": "Seebeck coefficient against doping and temperature", "of": {"carriers": "holes"}, "method": {"name": "Boltzmann equation at a constant relaxation time, on HSE06's bands with spin–orbit coupling, as our own script fitted them to its levels and r²SCAN's", "program": "The DFT code and BoltzTraP2 26.3.1"}, "notes": ["BoltzTraP2 interpolated the bands from 369 k-points that symmetry leaves distinct, and misses further points near the edges by about 2 meV.", "Each mass is that of one parabolic band with as many holes and the same conductivity or Seebeck coefficient.", "The values without an axis are for grains of all orientations side by side. In so low a symmetry the axes are the conductivity's principal ones, which are found anew at each doping and temperature.", "While one sign of carrier conducts, the coefficient depends on how the relaxation time changes with energy, and not on its length. The second set of values has scattering in proportion to the density of states, which in doped crystals missed measurements by more, nearly always falling short, and sometimes had the wrong sign.", "Doping only moves the Fermi level in the static crystal's bands, which is crude at 10²¹ per cm³. Phonon drag and polarons are left out, and whether the crystal can be so doped or so heated isn't calculated.", "The remaining notes are on the crystal's structure and ground state.", "The gap in r²SCAN+rVV10 is typically 20 to 30% too narrow, by our tests."], "caution": "Some of these results are doubtful; see the notes after them.", "values": {"net_doping_per_cm3": [1e+18, 1e+19, 1e+20, 1e+21], "seebeck_coefficient_microvolt_per_K": {"300 K": [434, 253, 125, 49], "600 K": [586, 391, 216, 93], "900 K": [667, 470, 282, 128]}, "seebeck_coefficient_with_scattering_by_density_of_states_microvolt_per_K": {"300 K": [315, 140, 51, 19], "600 K": [458, 266, 114, 39], "900 K": [544, 349, 172, 58]}, "seebeck_coefficient_by_axis_microvolt_per_K": {"best conducting": {"300 K": [415, 234, 112, 46], "600 K": [566, 372, 202, 88], "900 K": [650, 454, 268, 122]}, "second": {"300 K": [457, 273, 129, 51], "600 K": [596, 400, 221, 95], "900 K": [672, 475, 285, 128]}, "third": {"300 K": [463, 283, 146, 53], "600 K": [616, 420, 239, 100], "900 K": [690, 492, 300, 136]}}, "conductivity_over_relaxation_time_1e18_per_ohm_m_s": {"300 K": [0.056, 0.53, 4.4, 36], "600 K": [0.045, 0.44, 4.2, 36], "900 K": [0.04, 0.4, 3.9, 34]}, "conductivity_over_relaxation_time_by_axis_1e18_per_ohm_m_s": {"best conducting": {"300 K": [0.096, 0.88, 6.3, 44], "600 K": [0.065, 0.64, 5.6, 42], "900 K": [0.053, 0.53, 5.0, 40]}, "second": {"300 K": [0.045, 0.44, 4.2, 35], "600 K": [0.04, 0.4, 3.9, 34], "900 K": [0.037, 0.37, 3.6, 33]}, "third": {"300 K": [0.028, 0.28, 2.9, 31], "600 K": [0.029, 0.29, 3.0, 30], "900 K": [0.029, 0.29, 3.0, 29]}}, "undoped_seebeck_coefficient_microvolt_per_K": {"900 K": -522}, "undoped_seebeck_coefficient_with_scattering_by_density_of_states_microvolt_per_K": {"900 K": -814}, "undoped_seebeck_coefficient_by_axis_microvolt_per_K": {"best conducting": {"900 K": -442}, "second": {"900 K": -542}, "third": {"900 K": -596}}, "undoped_conductivity_over_relaxation_time_1e18_per_ohm_m_s": {"900 K": 0.00046}, "undoped_conductivity_over_relaxation_time_by_axis_1e18_per_ohm_m_s": {"best conducting": {"900 K": 0.00051}, "second": {"900 K": 0.00045}, "third": {"900 K": 0.00042}}, "undoped_carriers_of_each_sign_per_cm3": {"900 K": 2100000000000000.0}, "fermi_level_below_the_valence_band_top_eV": {"300 K": [-0.06, 0.01, 0.1, 0.3], "600 K": [-0.19, -0.07, 0.06, 0.29], "900 K": [-0.37, -0.19, 0.0, 0.26]}, "conductivity_mass_in_electron_masses": {"300 K": [0.5, 0.53, 0.63, 0.78], "600 K": [0.63, 0.64, 0.68, 0.79], "900 K": [0.71, 0.71, 0.73, 0.83]}, "seebeck_mass_in_electron_masses": {"300 K": [0.63, 0.7, 1.0, 1.7], "600 K": [1.0, 1.0, 1.2, 1.7], "900 K": [1.3, 1.3, 1.4, 1.6]}, "highest_power_factor_over_relaxation_time_1e10_W_per_m_K2_s": {"300 K": 8.9, "600 K": 31, "900 K": 55}, "doping_at_that_power_factor_per_cm3": {"300 K": 1e+21, "600 K": 1e+21, "900 K": 1e+21}, "seebeck_coefficient_at_that_power_factor_microvolt_per_K": {"300 K": 49, "600 K": 93, "900 K": 128}, "with_a_coefficient_of_at_least_100_microvolt_per_K": {"highest_power_factor_over_relaxation_time_1e10_W_per_m_K2_s": {"300 K": 7.6, "600 K": 31}, "doping_at_that_power_factor_per_cm3": {"300 K": 2e+20, "600 K": 8e+20}, "seebeck_coefficient_at_that_power_factor_microvolt_per_K": {"300 K": 100, "600 K": 101}}, "gap_of_these_bands_eV": 1.46}, "structure": {"cell": {"a": 13.186, "b": 6.044, "c": 6.004, "beta": 116.86}, "sites": [["Mg", "4c", 0.121, 0, 0.8629], ["Sn", "4c", 0.1242, 0.5105, 0.3777], ["As", "2a", 0, 0.2578, 0], ["As", "4c", 0.2502, 0.2579, 0.7533], ["P", "2b", 0, 0.7493, 0.5]], "relaxed_in": "r²SCAN+rVV10", "starting_structure": "a calculated one from the Open Quantum Materials Database"}, "ground_state": {"method": "r²SCAN+rVV10", "program": "dft", "energy_above_hull_meV_per_atom": 2, "magnetic_order": "none"}, "notes_on_the_results": {"notes": ["The bands are r²SCAN's, corrected by a fit to HSE06's own levels at 50 k-points. Near the edges the fit misses a point that is left out of it by about 2 meV, on average.", "The bands have a gap of 1.46 eV, against a gap of 1.16 eV in r²SCAN with spin–orbit coupling.", "Within 0.3 eV of their top, the valence bands have maxima at Γ (one valley) and at Γ (one valley, 0.09 eV lower).", "The undoped values hang on the gap, and the coefficient above all on the assumption that electrons and holes have the same relaxation time. At 900 K they hold only for a perfect crystal, since a real one's defects can outnumber so few carriers. At 900 K the coefficient can be tens of μV/K off, since the sums count no state over 18 kT from the Fermi level. At 300 and 600 K the gap is too wide for the sums to give them.", "The highest power factor is sought among the dopings of 10¹⁷ to 10²¹ per cm³ that give the coefficient the carriers' own sign, and leave the Fermi level within 0.5 eV of the gap. At 300, 600 and 900 K it is still rising at one of those limits. At 300 and 600 K its coefficient is under 100 μV/K in size, so the carriers' own conduction of heat would leave a poor thermoelectric."], "on_the_method": {"known_error": "In our only tests with gaps over 1 eV in r²SCAN, on three oxides and TiCoSb, whose gaps reach 2.2 eV, it fell short of all 14 measured coefficients, typically by a third."}}, "run_times": {"this_property": ["r²SCAN single point, 2 runs (8 atoms): 10 s (50 k-points) and 17 s (200 k-points) on 4 vCPUs (AMD EPYC).", "r²SCAN single point with band energies, 2 runs (8 atoms, 50 k-points): 8 s (bands at 5 k-points) and 20 s (bands at 106 k-points) on 4 vCPUs (AMD EPYC).", "r²SCAN+SOC single point with band energies, 7 runs (8 atoms, 50 k-points): from 11 s (bands at 7 k-points) to 33 s (bands at 87 k-points) on 16 vCPUs (AMD EPYC), summing to 3.0 min.", "Gaussian-process model of a hybrid's correction to the bands, 3 runs: 2 to 3 s each on 4 vCPUs (AMD EPYC), summing to 7 s.", "HSE06+SOC single point with band energies, 2 runs (8 atoms, 16 k-points, light settings): 3.1 min (bands at 19 k-points) and 3.4 min (bands at 24 k-points) on 16 vCPUs (AMD EPYC).", "BoltzTraP2, band interpolation and Boltzmann transport (8 atoms, 16 bands, 369 irreducible k-points): 27 s on 4 vCPUs (AMD EPYC).", "BoltzTraP2, band interpolation and search for valleys (8 atoms, 16 bands, 369 irreducible k-points): 18 s on 4 vCPUs (AMD EPYC).", "Together these used 2.7 vCPU-hours."]}}